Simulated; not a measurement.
{"step": "MoO2Br2* → MoO2Br* + Br*", "covered_by": "I*, 7 in the cell, or 5.6 a nm²", "face": "tetragonal MoSi₂(112)", "about": "Part of a network of reactions for the thermal atomic layer deposition of MoSi2 on itself. The slab was cut from the crystal at rev-vdW-DF2's lattice (a = 3.215, c = 7.867 Å), and is 8.3 Å thick, with its lowest 57% of atoms held and Si outermost. In rev-vdW-DF2 it had the lowest surface energy of 19 endings of 9 low-index faces that aren't polar, each in its smallest cell, at chemical potentials midway between those of the film's equilibria with its two neighbouring solids. In rev-vdW-DF2's tests of this slab with Cl, CO and an adatom, a finer k-mesh than the energies' moved an energy of adsorption by up to 0.02 eV (1.8%), a wider cell (where the site was the same) by 0.03 eV (2.3%), and more held layers by 0.09 eV (7.4%), where the percentages are of those energies' mean size. Its outer atoms shift off their symmetric places, in patterns that lie within 0.02 eV a cell of one another. The film is taken to be this form of the crystal, though it may grow in another, or be amorphous.", "method": "Plane-wave PAW DFT in our DFT code. rev-vdW-DF2 made the structures and vibrations, from starts that learned potentials proposed, and r²SCAN+rVV10, optB88-vdW and RPBE are single points on those structures. optB88-vdW is close kin to rev-vdW-DF2, so their agreement shows little. RPBE has no dispersion, so it binds large fragments too weakly, to the slab and to each other. A star marks what is adsorbed. Energies are electronic, with no zero-point energy unless they say so. PET-MAD ran with D3 dispersion. The slab is Mo24Si60, with its lowest 48 atoms held, in a cell of 1.24 nm² by 25 Å, with a dipole correction. Its k-mesh is 2×2 shifted for structures and 3×3 for energies, which are extrapolated from a Gaussian smearing of 0.2 eV. Each energy had a search for lower electronic states. rev-vdW-DF2's also tested for a magnet, and the other methods have spin only where it found one. In a bond or a structure the slab's atoms are marked (s) and the layer's (l), and z is from the slab's highest atom under the layer alone. Atoms count as bonded within 1.22 times the sum of their covalent radii plus 0.1 Å, and hollows of different stacking aren't told apart. Wavenumbers are with the slab held still, so by the reduced mass the stretch of a bond to one of its atoms is too low, by up to about half where that atom is much the lighter. The layer is held still too, so the stretch of a heavy atom's bond to one of its light atoms can be several times too low. The layer's copies are spectators, and whatever the equation names is added to them. Every structure has that same count, which stay whole on the slab but are arranged anew, and its energy is taken against the layer alone, as its own search arranged it, which needn't be the lowest way. What is added can squeeze the spectators into the rest of a small cell, which can cost more than on a wide face at this coverage. Only a metal atom that is added, bare or in a complex, may bond to spectators, and not if one of its ligands is their like. Any other bond to one counts as another species, and so as another step. Whether such a layer would form, or last at a process's temperature, isn't tested here. Each reactant and product is at its lowest found, in a cell of its own with the whole layer. But MoO2Br2* was sought by landing the free molecule, so a lower form may lie behind a barrier. A path may pass through such a form, and the values still count from the given one.", "the_layer_alone_in_rev-vdW-DF2": {"copies_by_their_bonds": {"I to 1 Si": 6, "I to 1 Mo and 2 Si": 1}, "it_rebuilds_the_face": "It moves atoms of the slab by up to about 1.0 Å."}, "search": "The learned potential PET-MAD began 18 scans and 40 guesses with the bonds half made, tried tops in 64 further arrangements of the spectators, and refined the lowest. DFT tried 2 of its lowest paths, and a lower one may exist. Moves between sites, of the spectators too, are taken to be faster than the step.", "known_errors": ["Against 15 barriers of small molecules on Ru, Rh, Ir and NiAl, derived from measurements (three are those of functionals that match molecular beams, one of them RPBE), the mean absolute error was 0.41 eV (46% of the mean size) in rev-vdW-DF2, 0.50 (55%) in r²SCAN+rVV10, 0.35 (39%) in optB88-vdW and 0.16 (18%) in RPBE. On average rev-vdW-DF2 put the 7 from the gas 0.56 eV (77%) too low, the 5 splittings on the surface 0.29 eV (31%) too low and the 3 recombinations 0.28 eV (22%) too high. In rev-vdW-DF2, 29 differences between them of over 0.2 eV (0.87 on average) were 58% off, and 86% had the right sign. So rev-vdW-DF2 missed our pass mark (0.2 eV and 25%, with differences under 50% off and 85% right in sign). RPBE met it. Trends between faces are barely tested. No measured case had a halogen, a precursor or a large ligand, or was on Mo or a silicide.", "In all 26 whole reactions that were checked against tabulated enthalpies (of metal halides, carbonyls and RuO₄), all four methods put the way from the gaseous precursor to the film too far uphill, by a mean 1.6 to 1.9 eV a molecule (47% to 57% of the mean size). Their spread doesn't show this error, and how it's shared among the steps is unknown.", "That check is of clean faces. Among spectators only two values were checked, water's binding among O on Ru and CO's barrier to burning among O on Rh (with 0.44 of a layer, against the measured 0.5), and the mean absolute error was 0.18 eV (20% of the mean size) in rev-vdW-DF2, 0.33 (37%) in r²SCAN+rVV10, 0.18 (21%) in optB88-vdW and 0.27 (30%) in RPBE. These are too few for a pass.", "A lower arrangement may exist. A fragment that is no step's reactant has seldom had such a start.", "Of 161 random states and tops on covered faces, a search twice as long from another seed found one lower by over 0.1 eV for 29 (18%), by 1.12 eV at most, and only a higher one for 25. It found one for 1 of the 2 that had none.", "In 14 random cases with no spin in the narrower cells, VASP's r²SCAN+rVV10 gave the saddles' heights over their two ends within 0.008 eV of this program's on average (1.0% of their mean size), and 0.04 eV at worst."], "outcome": "The top is a saddle that was converged on DFT's forces, with a negative curvature along its mode. DFT relaxations from its two sides gave the structures before and after it. Those could stop at 0.05 eV/Å, so either may be a shelf and no true minimum.", "top_above_the_reactants_eV": {"covered": {"rev-vdW-DF2": 1.23, "r²SCAN+rVV10": 1.2, "optB88-vdW": 1.23, "RPBE": 1.16, "range": "0.07 eV, 6% of their mean size (0.03 eV without RPBE)"}, "clean": {"rev-vdW-DF2": 0.11, "r²SCAN+rVV10": -0.08, "optB88-vdW": 0.15, "RPBE": 0.11}}, "top_above_the_free_molecule_eV": {"covered": {"rev-vdW-DF2": -1.09, "r²SCAN+rVV10": -1.5, "optB88-vdW": -1.25, "RPBE": 1.68, "range": "3.18 eV, 230% of their mean size (0.41 eV without RPBE)", "signs": "differ, but only by RPBE's"}, "clean": {"rev-vdW-DF2": -2.93, "r²SCAN+rVV10": -3.42, "optB88-vdW": -2.95, "RPBE": -1.32}}, "rise_of_the_top_from_the_clean_face_eV": {"rev-vdW-DF2": 1.84, "r²SCAN+rVV10": 1.92, "optB88-vdW": 1.7, "RPBE": 3.0, "range": "1.30 eV, 61% of their mean size (0.22 eV without RPBE)", "signs": "agree"}, "entrance": {"about": "A rough estimate of what it costs to get through the layer. PET-MAD pressed the molecule through the layer onto the slab and lifted it off in several ways, and DFT relaxed only the highest point of the lowest one or two, with the height of its centre held and springs that keep its bonds from stretching far, which can raise it. A point whose layer then moved by over 0.8 Å is passed over, so the easiest way in may be lower. It lay 1.7 Å from the slab. That is no saddle, it includes any rearranging of the layer, and the factor has no entropy. The layer moved by up to 0.6 Å in that relaxation, so a point further in may lie higher.", "above_the_free_molecule_eV": {"rev-vdW-DF2": 0.17, "r²SCAN+rVV10": 0.11, "optB88-vdW": 0.11, "RPBE": 2.29, "range": "2.18 eV, 325% of their mean size (0.06 eV without RPBE)", "signs": "agree"}, "°C": [200, 300, 400], "log10_Boltzmann_factor": {"rev-vdW-DF2": [-1.8, -1.5, -1.3], "r²SCAN+rVV10": [-1.2, -1.0, -0.8], "optB88-vdW": [-1.2, -1.0, -0.8], "RPBE": [-24.4, -20.1, -17.2], "range": [23.2, 19.1, 16.4], "range_without_RPBE": [0.6, 0.5, 0.5]}}, "rates": {"about": "By transition-state theory, at kT/h over the highest in free energy of the top and the two sides, with no tunnelling, diffusion or count of equivalent paths. Where two fragments meet, a constant is per site, and is to be multiplied by both coverages. The adsorbate's atoms vibrate harmonically on a rigid slab, with imaginary modes and those under 50 cm⁻¹ raised to that, which understates the entropy of what is loosely bound. They leave out the layer's own vibrations and the entropy of its arrangements. The products apart have no energy here, so no rise to them is counted.", "°C": [200, 300, 400], "forward": {"rev-vdW-DF2_zero_point_change_to_the_top_eV": -0.01, "rev-vdW-DF2_prefactor_over_the_top_at_300_°C_per_s": "4.4e+12", "log10_rate_constant_per_s": {"rev-vdW-DF2": [-0.3, 2.0, 3.6], "r²SCAN+rVV10": [0.0, 2.2, 3.8], "optB88-vdW": [-0.4, 1.9, 3.5], "RPBE": [0.4, 2.6, 4.1], "range": [0.8, 0.7, 0.6], "range_without_RPBE": [0.4, 0.3, 0.3]}}, "from_the_gas": {"about": "Of an ideal gas that is trapped at every collision, and then either leaves or takes this step, on 15 sites a nm². It assumes a free way to where the path begins, which may be a ready hole in the layer, so the real chance may be orders of magnitude lower, as by the entrance's factor.", "collisions_per_site_and_s_at_10_Pa": [4800.0, 4300.0, 4000.0], "log10_chance_per_collision_if_the_way_in_is_free": {"rev-vdW-DF2": [0.0, 0.0, 0.0], "r²SCAN+rVV10": [0.0, 0.0, 0.0], "optB88-vdW": [0.0, 0.0, 0.0], "RPBE": [-25.0, -21.8, -19.4], "range": [25.0, 21.8, 19.4], "range_without_RPBE": [0.0, 0.0, 0.0]}}}, "in_rev-vdW-DF2": {"apart": {"MoO2Br2*": "Mo to 2 Mo and 4 Si; Br to 1 Si; O to 1 Mo and 1 Si (×2)"}, "along_the_path": {"before": {"eV_against_the_top_on_the_structures_mesh": -1.22, "parting_Mo1–Br3_Å": 2.79, "bonded": "Mo to 2 Mo and 4 Si; Br to 1 Si; O to 1 Mo and 1 Si (×2)"}, "top": {"eV_against_the_top_on_the_structures_mesh": 0.0, "parting_Mo1–Br3_Å": 3.36, "bonded": "Mo to 2 Mo and 3 Si; Br to 2 Si; O to 1 Mo and 1 Si (×2)"}, "after": {"eV_against_the_top_on_the_structures_mesh": -0.13, "parting_Mo1–Br3_Å": 3.57, "bonded": "Mo to 2 Mo and 4 Si; Br to 1 Mo and 2 Si; O to 1 Mo and 1 Si (×2)"}}, "at_the_top": {"bonds_to_the_slab_Å": {"Mo1–Si(s)": [2.43, 2.56, 2.67], "Mo1–Mo(s)": [2.98, 3.02], "Br3–Si(s)": [2.46, 2.66], "O4–Si(s)": [1.71], "O4–Mo(s)": [2.2], "O5–Si(s)": [1.69], "O5–Mo(s)": [2.17]}, "own_bonds_Å": {"Mo1–Br2": 2.45, "Mo1–O4": 2.02, "Mo1–O5": 2.04}, "bader_charge_e": -2.51, "bader_charges_e": {"Mo1": 1.08, "Br2": -0.42, "Br3": -0.46, "O4": -1.35, "O5": -1.36}, "work_function_eV": {"the_layer_alone": 5.22, "with_it": 5.06}, "wavenumbers_cm-1": "41i 48 63 99 127 148 158 204 277 326 360 389 406 589 632", "to_the_nearest_spectators_Å": ["O4–I(l) 3.21", "Br3–I(l) 3.43", "Br3–I(l) 3.53"], "structure_Å": "Mo1 0.00 0.00 0.30; Br2 0.50 0.17 2.69; Br3 -1.81 -2.68 1.24; O4 -1.65 1.16 0.26; O5 1.09 -1.72 0.21; Si(s) -0.16 -0.14 -2.25; Mo(s) 2.19 -0.92 -1.49; Mo(s) -0.91 2.25 -1.51; Si(s) -1.78 -1.55 -0.95; Si(s) 1.52 1.51 -0.85; Si(s) 0.61 -3.33 0.35; Si(s) -3.20 0.44 0.27; I(l) -3.63 0.46 2.69; I(l) -2.49 -5.86 2.31; I(l) 1.01 -4.31 2.61"}}, "notes": ["Where a top lies below the reactants or the products, the barrier is only the rise to the higher of those.", "In RPBE the reactant lies above the free molecule at this structure, so barriers and rates from that state mean little there."], "doubts": ["Some of these results are doubtful; see the notes after them."], "notes_on_the_results": {"doubts": ["MoO2Br2*, with the layer, moves an atom of the slab by about 1.35 Å, so it doesn't simply lie on the face as that was cut.", "In rev-vdW-DF2 3 of 5 starts of MoO2Br2* on the clean face didn't stay as they were. The lowest of those became MoO2* + 2 Br*, 1.08 eV below the given state, which may be short-lived.", "The top, with the layer, moves an atom of the slab by about 1.19 Å, so it doesn't simply lie on the face as that was cut."]}, "run_times": ["a search for a fragment's layers with the learned potential PET-MAD (102 atoms): 2,400 s on 16 vCPUs (AMD EPYC).", "anneals by molecular dynamics, and relaxations with a learned potential, and not DFT (91 atoms): 99 s on one shared H100.", "relaxations with a learned potential, and not DFT (91 atoms): 2 s on one shared H100.", "rev-vdW-DF2 relaxation of a slab in our DFT code, 5 runs (91 atoms): 82 to 225 s each on 16 vCPUs (AMD EPYC, Intel Xeon).", "rev-vdW-DF2 single point on a slab in our DFT code, with a search for lower electronic states, 3 runs (91 to 96 atoms): 75 to 362 s each on 16 vCPUs (AMD EPYC, Intel Xeon).", "a search for a fragment's poses with the learned potential PET-MAD (89 atoms): 1,101 s on 16 vCPUs (AMD EPYC).", "a search for a step's saddles with the learned potential PET-MAD, 2 runs (89 to 96 atoms): 1,097 to 2,423 s each on 16 vCPUs (AMD EPYC).", "a search for a fragment's poses among spectators with the learned potential PET-MAD (96 atoms): 2,033 s on 16 vCPUs (Intel Xeon).", "rev-vdW-DF2 search for a saddle and its ends in our DFT code, with the learned potential PET-MAD choosing the steps (96 atoms): 1,753 s on 16 vCPUs (Intel Xeon).", "r²SCAN+rVV10 single point on a slab in our DFT code, with a search for lower electronic states, 2 runs (91 to 96 atoms): 125 to 192 s each on 16 vCPUs (AMD EPYC).", "optB88-vdW single point on a slab in our DFT code, with a search for lower electronic states, 2 runs (91 to 96 atoms): 60 to 112 s each on 16 vCPUs (AMD EPYC, Intel Xeon).", "RPBE single point on a slab in our DFT code, with a search for lower electronic states, 2 runs (91 to 96 atoms): 39 to 61 s each on 16 vCPUs (AMD EPYC).", "rev-vdW-DF2 force constants of an adsorbate by finite differences in our DFT code (96 atoms): 707 s on 16 vCPUs (AMD EPYC)."]}